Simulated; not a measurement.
{"title": "the dangling bond of (*Ge)₂(*SiH)Ge• taking F from CH₃F, on Si₀.₅Ge₀.₅(100)-(2×1), with one H on each dimer atom", "sort": "a dangling bond's halogenation", "process": "chemical etching, by neutral molecules or atoms in a vacuum, with no ions, light or solvent", "equation": "(*Ge)₂(*SiH)Ge• + CH₃F(g) → (*Ge)₂(*SiH)GeF + CH₃(g)", "notation": "A star marks an atom that is bound to the rest of the solid, a dot a dangling bond, and (g) one molecule or atom in the gas.", "surface": "Si₀.₅Ge₀.₅(100)-(2×1), with one H on each dimer atom. On the reacting Ge atom, H was taken off, which leaves a dangling bond.", "molecules": ["CH₃F, fluoromethane"], "series": [{"series": "A dangling bond takes a halogen from a molecule (the surface: Si₀.₅Ge₀.₅(100)-(2×1), with one H on each dimer atom; the site: 1; the atom's end groups: none; the atom's bonds to the solid: 3)", "what_changes": "the etchant", "here": "CH₃F"}, {"series": "A dangling bond takes a halogen from a molecule (the etchant: CH₃F; the atom's end groups: none; the atom's bonds to the solid: 3)", "what_changes": "the surface and its site", "here": "Si₀.₅Ge₀.₅(100)-(2×1), with one H on each dimer atom; site 1; (*Ge)₂(*SiH)Ge"}], "method": {"slab": "The slab was cut from the bulk crystal, with 7 atomic layers and an H-capped back. The lowest 2 layers and their H are held. For this record DFT relaxed all but the 32 held atoms of the slab's 79 (Ge₂₈Si₂₈H₂₃), in a periodic cell of 11.07 by 11.07 Å at 90° (1.22 nm²) that is 25 Å high. The cell's sides and the held atoms' places were set beforehand, with our DFT code, another plane-wave PAW code.", "dft": "Plane-wave PAW DFT in VASP 6.6.1, with a cutoff of 500 eV, a 2×2 mesh of k-points shifted from Γ by 0.5 and 0.5 of a step, Gaussian smearing of 0.01 eV and a dipole correction. Each gas is one molecule in a box, at the same cutoff. The PAW datasets are VASP's C_GW_new, F_GW_new, Ge_GW, Ge_d, H_GW and Si, whose projectors are applied in real space on slabs. Of an element's two, the one with the d shell as valence is for its atoms in the bonds that the search named, those that leave, those bound to N, O or F before the step, and a gas's. Structures were converged on r²SCAN+rVV10's own forces, to 0.03 eV/Å unless a doubt says otherwise, by our optimiser, in which a learned potential only chooses the next point. Each energy is then a single point from a fresh start, with its total moment held at a whole number. Where a closed shell on a slab had orbitals that polarise easily, or a narrow gap, a start with opposed moments was tried too, and a triplet if that won, if the gap was narrow or, in r²SCAN+rVV10, if one atom had filled and empty levels close together. A molecule with a small gap was tried at other total moments. Other methods began from r²SCAN+rVV10's moments, and on a slab kept an open shell's total. The lowest state is given, and that search can miss a lower one. The values in HSE06-D3(BJ), rev-vdW-DF2 and RPBE are such single points on r²SCAN+rVV10's structures, and not those methods' own minima or saddles. RPBE has no dispersion term, so can put a state that dispersion binds, as it does a large adsorbed molecule, far too high. Short launches in RPBE start each run, seed its spins, and print the charges of r²SCAN+rVV10's orbitals, which they then hold still. Their energies and forces, of which VASP can warn, aren't used. HSE06's exact exchange is on VASP's coarser grid (PRECFOCK = Fast), which by an estimate puts about 1% of such cases off by 0.02 to 0.05 eV, or over 10% of a small value.", "search": "Paths were searched with the potential PET-MAD (PET-MAD-S 1.6, learned from r²SCAN without spin), with D3(BJ) added. From 1 choice of reacting atoms it relaxed 80 poses with the bonds half made, tried to climb from 16 of them to saddles, and drove the bonds from 26 other starts, and found 0 paths. 2 of the lowest paths were then tried in DFT. The record gives one that runs downhill from the gas if there is one, and otherwise the lowest, preferring those without side reactions. Each saddle has a negative curvature in DFT, and was followed down on both sides. A lower path, or another reaction altogether, may exist. Any barrier between the gas and the path's start wasn't searched for in DFT. Beside those counts, a second search from 40 new starts, with another learned potential, offered DFT two further paths. The path that is given came from it. The lowest product was also sought by a second search, from new starts.", "clusters": "A value “on a cluster” is the slab's in HSE06-D3(BJ), plus the named method's less HSE06-D3(BJ)'s on CH12FGe3Si, which is cut from each structure around the reacting atoms, with H on its 8 cut bonds. A gas is its own cluster. Those runs are PySCF's, all-electron and scalar-relativistic (X2C), with density fitting and no counterpoise correction. The functionals are in x2c-TZVPPall with added diffuse functions, and the VV10 and rVV10 terms are evaluated on densities that were converged without them. CCSD(T) is on restricted Hartree–Fock orbitals in x2c-TZVPPall, with a frozen core, and without the empty natural orbitals that MP2 and HSE06 hardly fill. MP2 adds those orbitals and the step to x2c-QZVPPall with diffuse functions, without extrapolating. Whatever the cluster leaves out, such as most of a molecule's binding by dispersion, stays the hybrid's. As a test of the cut, the change from r²SCAN+rVV10 to HSE06-D3(BJ) in the barrier differs by 0.01 eV between cluster and slab, or 1% of that value. In six steps of deposition, ωB97M-V's values on a cluster lay a mean 0.07 eV (6%) from its values on the whole slab in our DFT code, mostly binding more, and 0.19 eV (25%) for one adsorption.", "zero_point_terms": "They are harmonic, from the vibrations of 10 atoms at and around the reacting bonds, with all the others held. DFT's are from central differences of 0.03 Å, which soften the turning of an X–H, so that a free H₂'s or HF's reads up to about 200i cm⁻¹. "}, "known_errors": ["For five abstractions of H from silanes and germane by H or Br atoms in the gas, whose measured activation energies are 0.03 to 0.22 eV, r²SCAN+rVV10 and HSE06-D3(BJ) gave no barrier, and CCSD(T) on r²SCAN+rVV10's paths was 67% too low, so all missed our mark. These checks, and any counts of repeated searches, are from calculations in our DFT code, another code. The quickest 26 of 28 steps that were searched afresh in both codes had the same sort of outcome, though in one a search found only a part of the path. Their r²SCAN+rVV10 barriers and other energies differed by a mean 0.018 eV (under 2%), and by at most 0.05 eV but for two reaction energies (0.13 and 0.28 eV), whose searches probably found different products. The other 2 weren't compared.", "In a random 44 steps with a whole barrier, a harder search from another seed moved that by a mean 0.04 eV (3%), and lowered no highest saddle by over 0.05 eV, but in two it found only a barrier 0.3 or 0.5 eV (5 or 48%) higher. Of eight with a partial or stray path, it lowered one by 1.05 eV (75% of those barriers' mean). Of 11 with no barrier, it gave a saddle in one. ", "Energies are electronic ones, extrapolated to no smearing, with no zero-point, thermal or entropy terms and no spin–orbit coupling. They hold for this slab and coverage, and the slab's size wasn't varied for this case."], "doubts": ["Semilocal DFT spreads an unpaired electron too widely, which usually lowers a radical's barriers, and can remove them.", "The alloy is one random arrangement, with each layer half Ge and every dimer Si–Ge, whereas Ge gathers at a real face."], "reacting_bonds": {"mechanism_searched": "The reacting Ge atom takes F from the molecule, whose rest leaves as a radical. Its taking H instead wasn't searched, and may be easier.", "site_and_mechanism": "directly", "bonds_to_form": ["Ge52–F84"], "bonds_to_break": ["F84–C80"]}, "outcome": "One saddle was found on the path.", "values": [{"quantity": "barrier", "definition": "The energy of the saddle less that of the path's start.", "eV": {"r²SCAN+rVV10": 1.06, "CCSD(T) on a cluster": 1.46, "HSE06-D3(BJ)": 1.27, "rev-vdW-DF2": 0.92, "RPBE": 0.8, "ωB97M-V on a cluster": 1.43}, "agreement": "The slab's 3 methods with dispersion span 0.35 eV, or 33% of r²SCAN+rVV10's value.", "zero_point_term_to_add_eV": {"r²SCAN+rVV10": -0.11}}, {"quantity": "saddle's energy from the gas", "definition": "The energy of the saddle less that of the reactants apart. It's negative where the saddle lies below the gas's level.", "eV": {"r²SCAN+rVV10": 0.81, "CCSD(T) on a cluster": 1.26, "HSE06-D3(BJ)": 1.06, "rev-vdW-DF2": 0.7, "RPBE": 0.96, "ωB97M-V on a cluster": 1.22}, "agreement": "The slab's 3 methods with dispersion agree on the sign, and span 0.36 eV, or 44% of r²SCAN+rVV10's value. RPBE, without dispersion, has the same sign as r²SCAN+rVV10.", "zero_point_term_to_add_eV": {"r²SCAN+rVV10": -0.09}}, {"quantity": "reverse barrier", "definition": "The energy of the saddle less that of the path's end.", "eV": {"r²SCAN+rVV10": 1.02, "CCSD(T) on a cluster": 1.38, "HSE06-D3(BJ)": 1.1, "rev-vdW-DF2": 0.65, "RPBE": 0.53, "ωB97M-V on a cluster": 1.29}, "agreement": "The slab's 3 methods with dispersion span 0.45 eV, or 44% of r²SCAN+rVV10's value.", "zero_point_term_to_add_eV": {"r²SCAN+rVV10": 0.06}}, {"quantity": "largest rise", "definition": "Each method's own largest rise from one state to a later one, between the reactants and the products, among the states that it calculated. In r²SCAN+rVV10 it's from the path's start to the saddle.", "eV": {"r²SCAN+rVV10": 1.06, "CCSD(T) on a cluster": 1.46, "HSE06-D3(BJ)": 1.27, "rev-vdW-DF2": 0.92, "RPBE": 0.96, "ωB97M-V on a cluster": 1.43}, "agreement": "The slab's 3 methods with dispersion span 0.35 eV, or 33% of r²SCAN+rVV10's value.", "zero_point_term_to_add_eV": {"r²SCAN+rVV10": -0.11}}, {"quantity": "adsorption energy", "definition": "The energy of the path's start less that of the reactants apart. It's negative where the gas binds, before it reacts. Only places near the reacting sites were searched.", "eV": {"r²SCAN+rVV10": -0.24, "CCSD(T) on a cluster": -0.2, "HSE06-D3(BJ)": -0.21, "rev-vdW-DF2": -0.22, "RPBE": 0.16, "ωB97M-V on a cluster": -0.21}, "agreement": "The slab's 3 methods with dispersion agree on the sign, and span 0.03 eV, or 12% of r²SCAN+rVV10's value. RPBE, without dispersion, has the opposite sign to r²SCAN+rVV10.", "zero_point_term_to_add_eV": {"r²SCAN+rVV10": 0.02}}, {"quantity": "reaction energy", "definition": "The energy of the products apart less that of the reactants apart. It's negative where the step releases energy. The surface after was relaxed from this path's end, and may not be in its lowest form.", "eV": {"r²SCAN+rVV10": -0.08, "CCSD(T) on a cluster": 0.02, "HSE06-D3(BJ)": 0.12, "rev-vdW-DF2": 0.18, "RPBE": 0.15, "ωB97M-V on a cluster": 0.09}, "agreement": "The slab's 3 methods with dispersion disagree on the sign, and span 0.26 eV. RPBE, without dispersion, has the opposite sign to r²SCAN+rVV10. ωB97M-V on a cluster has the opposite sign to r²SCAN+rVV10.", "zero_point_term_to_add_eV": {"r²SCAN+rVV10": -0.2}}, {"quantity": "reaction energy before anything leaves", "definition": "The energy of the path's end less that of the reactants apart.", "eV": {"r²SCAN+rVV10": -0.21, "CCSD(T) on a cluster": -0.12, "HSE06-D3(BJ)": -0.04, "rev-vdW-DF2": 0.05, "RPBE": 0.43, "ωB97M-V on a cluster": -0.07}, "agreement": "The slab's 3 methods with dispersion disagree on the sign, and span 0.26 eV, or 124% of r²SCAN+rVV10's value. RPBE, without dispersion, has the opposite sign to r²SCAN+rVV10.", "zero_point_term_to_add_eV": {"r²SCAN+rVV10": -0.15}}, {"quantity": "desorption energy of what leaves", "definition": "The energy of the products apart less that of the path's end. It includes the surface's relaxation afterwards, and no barrier to it was searched for.", "eV": {"r²SCAN+rVV10": 0.13, "CCSD(T) on a cluster": 0.14, "HSE06-D3(BJ)": 0.16, "rev-vdW-DF2": 0.13, "RPBE": -0.28, "ωB97M-V on a cluster": 0.16}, "agreement": "The slab's 3 methods with dispersion agree on the sign, and span 0.03 eV, or 23% of r²SCAN+rVV10's value. RPBE, without dispersion, has the opposite sign to r²SCAN+rVV10.", "zero_point_term_to_add_eV": {"r²SCAN+rVV10": -0.05}}], "rate_constants": {"about": "log₁₀ of rates in s⁻¹ over one saddle at one site, by harmonic transition-state theory. Each takes its method's energies, and r²SCAN+rVV10's quantum vibrations of the atoms that the zero-point terms cover, with those under 50 cm⁻¹ raised to that. The spread is that of the methods with dispersion. It isn't the whole error, since tunnelling, other paths, anharmonic motion and the other atoms' entropy are left out. None is given where a barrier is too low for the theory, or from a molecule that the method binds by under 3kT. They haven't been checked against measurements, and aren't rates of growth or etching.", "tables": [{"of": "From the gas over the saddle. It's for a free site and an ideal gas at 1 Torr, and holds while adsorbed molecules mostly desorb again. None is given where they would mostly fill the site.", "rates": [{"celsius": 25, "log10_per_second": {"r²SCAN+rVV10": -9.3, "CCSD(T) on a cluster": -16.9, "HSE06-D3(BJ)": -13.5, "rev-vdW-DF2": -7.4, "RPBE": -11.8, "ωB97M-V on a cluster": -16.1}, "spread_in_decades": 9.5}, {"celsius": 250, "log10_per_second": {"r²SCAN+rVV10": -3.5, "CCSD(T) on a cluster": -7.8, "HSE06-D3(BJ)": -5.8, "rev-vdW-DF2": -2.4, "RPBE": -4.9, "ωB97M-V on a cluster": -7.4}, "spread_in_decades": 5.4}, {"celsius": 600, "log10_per_second": {"r²SCAN+rVV10": -0.1, "CCSD(T) on a cluster": -2.7, "HSE06-D3(BJ)": -1.5, "rev-vdW-DF2": 0.6, "RPBE": -0.9, "ωB97M-V on a cluster": -2.4}, "spread_in_decades": 3.3}]}, {"of": "From the path's start over the saddle. The molecule can desorb instead, so this doesn't rank gases by how readily they react.", "rates": [{"celsius": 25, "log10_per_second": {"r²SCAN+rVV10": -3.5, "CCSD(T) on a cluster": -10.3, "HSE06-D3(BJ)": -7.1, "rev-vdW-DF2": -1.2, "RPBE": null, "ωB97M-V on a cluster": -9.8}, "spread_in_decades": 9.1}, {"celsius": 250, "log10_per_second": {"r²SCAN+rVV10": 3.6, "CCSD(T) on a cluster": -0.3, "HSE06-D3(BJ)": 1.6, "rev-vdW-DF2": 4.9, "RPBE": null, "ωB97M-V on a cluster": 0.0}, "spread_in_decades": 5.2}]}, {"of": "Backwards from the path's end over the saddle. The molecule can desorb instead, so this doesn't rank gases by how readily they react.", "rates": [{"celsius": 25, "log10_per_second": {"r²SCAN+rVV10": -5.7, "CCSD(T) on a cluster": -11.7, "HSE06-D3(BJ)": -6.9, "rev-vdW-DF2": 0.6, "RPBE": null, "ωB97M-V on a cluster": -10.2}, "spread_in_decades": 12.3}]}]}, "notes": ["A separate search over sites and conformers found no product of this equation alone that lies more than 0.05 eV below this path's."], "states": {"about": "All of these are r²SCAN+rVV10's, unless a key names another method. An atom's number is its place in the cell, and a bonded neighbour is any atom within about 1.3 times the sum of the covalent radii, which at a saddle can be a mere contact. Energies count from the surface before the step, with any arriving gas far away. An imaginary wavenumber is from DFT's curvature along a direction that the optimiser's model gave, so its size is roughly a lower limit. Stiff vibrations are the harmonic ones above 1300 cm⁻¹, of the atoms around the reacting bonds alone. An atom's moment is that within its Voronoi cell. A slab's gap and edges are those of the whole thin slab at its k-points, surface states and underside included, so they aren't the material's own. Those points omit Γ, so they can overstate even the slab's gap, and serve only to compare states. Where a molecule has no bound empty level, its LUMO is a state of its box. The dipole is the whole cell's, and is positive where its positive end is on top. Bader's charges are left out where their basins were doubtful, and on a slab with covalent bonds between like atoms, where their signs can mislead. Hirshfeld's are on another scale, and are usually several times smaller. ", "in_order": [{"state": "the surface before the step", "is": "a minimum", "stiff_vibrations_per_cm": [2156], "bonded_neighbours_Å": {"Ge52": "Ge44 2.45, Ge45 2.46, Si49 2.46"}, "hirshfeld_charges_e": {"Ge52": 0.01}, "moments_muB": {"cell": 1.0, "Ge52": 0.59}, "gap_eV": {"r²SCAN+rVV10": 0.89, "HSE06-D3(BJ)": 1.23}, "band_edges_from_the_vacuum_eV": {"r²SCAN+rVV10": {"highest_filled": -5.01, "lowest_empty": -4.12}, "HSE06-D3(BJ)": {"highest_filled": -5.16, "lowest_empty": -3.93}}, "dipole_e_Å": -0.01}, {"state": "the arriving gas", "is": "a molecule of CH₃F", "lengths_Å": {"F84–C80": 1.39}, "stiff_vibrations_per_cm": [1467, 1481, 1483, 3018, 3108, 3110], "bonded_neighbours_Å": {"C80": "H83 1.09, H81 1.09, H82 1.09, F84 1.39", "F84": "C80 1.39"}, "hirshfeld_charges_e": {"C80": 0.0, "F84": -0.14}, "homo_lumo_gap_eV": {"r²SCAN+rVV10": 8.3, "HSE06-D3(BJ)": 9.04}}, {"state": "the path's start", "is": "a minimum", "energy_eV": -0.24, "lengths_Å": {"Ge52–F84": 3.55, "F84–C80": 1.4}, "stiff_vibrations_per_cm": [1460, 1472, 1476, 2149, 3021, 3115, 3120], "bonded_neighbours_Å": {"Ge52": "Ge44 2.45, Ge45 2.45, Si49 2.46", "C80": "H83 1.09, H81 1.09, H82 1.09, F84 1.40", "F84": "C80 1.40"}, "hirshfeld_charges_e": {"Ge52": 0.01, "C80": 0.0, "F84": -0.09}, "moments_muB": {"cell": 1.0, "Ge52": 0.55}, "gap_eV": {"r²SCAN+rVV10": 0.88, "HSE06-D3(BJ)": 1.22}, "dipole_e_Å": 0.26}, {"state": "the saddle", "is": "a saddle", "energy_eV": 0.81, "lengths_Å": {"Ge52–F84": 2.04, "F84–C80": 1.76}, "angles_deg": {"C80–F84–Ge52": 164}, "imaginary_wavenumber_per_cm": 655, "stiff_vibrations_per_cm": [1416, 1418, 2155, 3101, 3267, 3270], "bonded_neighbours_Å": {"Ge52": "F84 2.04, Ge44 2.45, Ge45 2.45, Si49 2.47", "C80": "H83 1.08, H81 1.08, H82 1.08, F84 1.76", "F84": "C80 1.76, Ge52 2.04"}, "hirshfeld_charges_e": {"Ge52": 0.11, "C80": -0.03, "F84": -0.17}, "moments_muB": {"cell": 1.0, "C80": 0.3, "Ge52": 0.26}, "gap_eV": {"r²SCAN+rVV10": 0.73, "HSE06-D3(BJ)": 0.97}, "dipole_e_Å": 0.21}, {"state": "the path's end", "is": "a minimum", "energy_eV": -0.21, "lengths_Å": {"Ge52–F84": 1.77, "F84–C80": 3.03}, "stiff_vibrations_per_cm": [1374, 1386, 2168, 3095, 3284, 3292], "bonded_neighbours_Å": {"Ge52": "F84 1.77, Ge44 2.44, Ge45 2.45, Si49 2.46", "C80": "H83 1.08, H81 1.08, H82 1.08", "F84": "Ge52 1.77"}, "hirshfeld_charges_e": {"Ge52": 0.19, "C80": -0.11, "F84": -0.24}, "moments_muB": {"cell": 1.0, "C80": 0.7}, "gap_eV": {"r²SCAN+rVV10": 1.65, "HSE06-D3(BJ)": 2.04}, "dipole_e_Å": -0.2}, {"state": "the surface after the step", "is": "a minimum", "lengths_Å": {"Ge52–F84": 1.77}, "stiff_vibrations_per_cm": [2168], "bonded_neighbours_Å": {"Ge52": "F84 1.77, Ge44 2.44, Ge45 2.45, Si49 2.46", "F84": "Ge52 1.77"}, "hirshfeld_charges_e": {"Ge52": 0.18, "F84": -0.26}, "gap_eV": {"r²SCAN+rVV10": 1.65, "HSE06-D3(BJ)": 2.04}, "band_edges_from_the_vacuum_eV": {"r²SCAN+rVV10": {"highest_filled": -5.38, "lowest_empty": -3.73}, "HSE06-D3(BJ)": {"highest_filled": -5.6, "lowest_empty": -3.56}}, "dipole_e_Å": -0.22}, {"state": "the leaving gas", "is": "a molecule of CH₃", "stiff_vibrations_per_cm": [1394, 1396, 3105, 3289, 3291], "bonded_neighbours_Å": {"C80": "H83 1.08, H82 1.08, H81 1.08"}, "hirshfeld_charges_e": {"C80": -0.12}, "moments_muB": {"molecule": 1.0, "C80": 0.74}, "homo_lumo_gap_eV": {"r²SCAN+rVV10": 3.83, "HSE06-D3(BJ)": 4.4}}]}, "structures": {"about": "Positions in Å of the reacting groups and the atoms that hold them, with the vacuum along +z. The minima and saddles are r²SCAN+rVV10's. The slab is periodic in its plane, so two bonded atoms may be printed a cell apart.", "the path's start": "Ge44 6.84 1.43 13.95; Ge45 9.63 4.23 13.87; Si49 6.05 5.09 15.12; Ge52 7.77 3.33 15.18; C80 10.90 2.79 17.68; H81 11.25 1.83 18.08; H82 9.84 2.92 17.88; H83 11.48 3.61 18.10; F84 11.09 2.78 16.30", "the saddle": "Ge44 6.84 1.42 13.95; Ge45 9.64 4.23 13.86; Si49 6.06 5.09 15.14; Ge52 7.78 3.32 15.17; C80 9.64 2.20 18.23; H81 10.60 2.47 17.82; H82 9.39 1.15 18.24; H83 9.29 2.79 19.07; F84 8.57 2.79 16.97", "the path's end": "Ge44 6.82 1.41 13.92; Ge45 9.67 4.24 13.93; Si49 6.02 5.12 15.12; Ge52 7.71 3.34 15.11; C80 11.03 3.07 16.99; H81 11.98 3.57 16.85; H82 10.92 2.03 16.74; H83 10.22 3.57 17.50; F84 8.01 2.92 16.81"}, "run_times": ["search for the step's paths with the learned potential PET-MAD and D3(BJ) (84 atoms): 1,488 s on 16 vCPUs (Intel Xeon).", "starts for a second search with the learned potential PET-MAD and D3(BJ) (84 atoms): 199 s on 8 vCPUs (AMD EPYC).", "searches for saddles and their ends with a learned potential, and not DFT (84 atoms): 48 s on one shared H100.", "single points on a second search's paths with the learned potential PET-MAD and D3(BJ) (84 atoms): 69 s on 4 vCPUs (Intel Xeon).", "search for the lowest product with the learned potential PET-MAD and D3(BJ) (84 atoms): 132 s on 16 vCPUs (AMD EPYC).", "first guesses at the step's saddles with the learned potential PET-MAD and D3(BJ) (84 atoms): 369 s on 16 vCPUs (AMD EPYC).", "relaxations with a learned potential, and not DFT (80 atoms): 5 s on one shared H100.", "checks of the proposed structures with the learned potential PET-MAD and D3(BJ) (84 atoms): 42 s on 8 vCPUs (Intel Xeon).", "single points of a molecule or a capped cluster in HSE06-D3(BJ), ωB97M-V, r²SCAN+rVV10, in a triple-zeta basis, in PySCF, 7 runs (4 to 18 atoms): 17 to 398 s each on 8 vCPUs (AMD EPYC, Intel Xeon).", "CCSD(T) of a molecule or a capped cluster in a triple-zeta basis, with MP2 in a quadruple-zeta one, in PySCF, 2 runs (13 to 14 atoms): 328 to 981 s each on 16 vCPUs (AMD EPYC, Intel Xeon).", "CCSD(T) of a molecule or a capped cluster in a triple-zeta basis, with MP2 in a quadruple-zeta one, in PySCF, 2 runs (4 to 5 atoms): 13 to 16 s each on 8 vCPUs (AMD EPYC, Intel Xeon).", "CCSD(T) of a molecule or a capped cluster in a triple-zeta basis, with MP2 in a quadruple-zeta one, in PySCF, in which at least one calculation stopped for want of memory, 3 runs (18 atoms): 177 to 215 s each on 16 vCPUs (Intel Xeon).", "CCSD(T) of a molecule or a capped cluster in a triple-zeta basis, with MP2 in a quadruple-zeta one, in PySCF, 3 runs (18 atoms): 2,626 to 3,217 s each on 32 vCPUs (AMD EPYC, Intel Xeon)."]}